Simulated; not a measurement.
{"formula": "SnSe", "space_group": "Pnma", "property": "a calculation that gave no result", "of": {"calculation": "a search for hops corrected by DFT", "settings": {"ion": "Sn", "by": "vacancy", "directions": 3}}, "method": {"name": "a search for hops corrected by DFT, for the crystal as relaxed in r²SCAN+rVV10", "program": "UPET 0.3.1, and the DFT code"}, "caution": "The crystal's structure or ground state is in some doubt; see the notes after the results.", "structure": {"cell": {"a": 11.528, "b": 4.121, "c": 4.577}, "sites": [["Sn", "4c", 0.1179, 0.25, 0.1162], ["Se", "4c", 0.3536, 0.25, 0.0145]], "relaxed_in": "r²SCAN+rVV10", "starting_structure": "a calculated one from the Materials Project"}, "ground_state": {"method": "r²SCAN+rVV10", "program": "dft", "energy_above_hull_meV_per_atom": 0, "magnetic_order": "none"}, "notes_on_the_results": {"notes": ["No barrier is given for Sn by vacancies in all three directions, since DFT didn't settle the saddle in 10 steps from the learned potential's structure. The search ran in the learned potential PET-MAD, in a supercell of 64 atoms that repeats every 12.3 Å, with the crystal's lattice held. The vacancy is made by removing Sn²⁺, against a uniform background charge. Energies are counted from the vacancy's lowest form, and the potential's values, in the same supercell, are in brackets. Those come from structures that the potential relaxed and DFT didn't. The hops calculated in r²SCAN+rVV10 are one of 3.57 Å along ⟨121⟩, with its saddle at 1.03 eV (1.07); one of 4.33 Å along ⟨122⟩, at 1.71 eV (1.08). DFT's steps broke off before they had settled the saddle at 1.71 eV, so that energy is only the last step's, and is no result. The potential's own energies, on structures that it relaxed and DFT didn't, give 1.08 eV in this supercell. Taken as they stand, DFT's give a path in all three directions at 1.71 eV. That figure comes from a run that broke down, so it is no result. In the supercell the potential has 1.00 eV for the saddle that limits its own easiest path, and on the same structures, with no atom moved, a second potential, PET-OMat, has 0.80 eV.", "The remaining notes are on the crystal's structure and ground state.", "At its size, the gap in r²SCAN+rVV10 is typically 20 to 40% too narrow, by our tests, and can be under half the real one."]}, "run_times": {"this_calculation": ["The learned potential PET-MAD, relaxations and nudged elastic bands for a vacancy's hops (63 atoms, at least 4 paths, minima and saddles relaxed again with 319 atoms): 5.8 min on 16 vCPUs (Intel Xeon).", "The learned potential PET-MAD, finite-difference Hessian to precondition DFT's steps, 3 runs (63 atoms): 35 to 42 s each on 4 vCPUs (AMD EPYC), summing to 2.0 min.", "r²SCAN+rVV10 single point, 15 runs (63 atoms, 1 k-point, charged cell): 48 to 69 s each on 4 vCPUs (Intel Xeon), summing to 14 min.", "Together these used 2.6 vCPU-hours."]}}